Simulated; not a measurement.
{"formula": "Ba2NpAmO6", "space_group": "Fm-3m", "property": "relaxed structure and formation energy", "method": {"name": "r²SCAN", "program": "dft", "known_error": "On compounds of Pa to Cm in our tests, with or without rVV10, it missed over 50 measured formation enthalpies by 0.07 to 0.08 eV per atom and 147 volumes by 2.2% on average."}, "notes": ["DFT took every step of the relaxation. No distortion of lower symmetry was looked for, except any that an order of spins or orbitals brings, so the crystal may be unstable against one.", "The values with spin–orbit coupling rest on a further run, with no atom moved and the spins started along c. All the others leave it out. With Pa to Cm we haven't tested the coupling's effect on the formation energy against measurement, and it can differ much between functionals and between programs.", "The hull is built from a list of measured and predicted phases of these elements, in the same method. Most of those were relaxed by a learned potential and then loosely by DFT, which in a few left the potential's cell as it was.", "In our tests the cohesive energies of Th to Cm missed by up to 1 eV per atom.", "The density takes Am's mass number as 243.", "Nearly all the compounds of Am from which the hull is built are copies of like elements' compounds, so a missing competing phase is likelier than usual.", "A partly filled 5f shell has several states in r²SCAN, and a calculation can end in one that is up to 0.1 eV per atom above the lowest, with another gap and another ranking of the magnetic orders. In our tests against measurement, r²SCAN bound trivalent americium too weakly, by about 0.8 eV for each Am atom, and tetravalent by 0.4. So it can make americium divalent where it really isn't.", "The moments on neptunium and americium are the spins alone, without the orbital moment, which opposes the spin and is usually as large or larger. The real moments on neptunium and americium, and their order, may be quite different, or they may vanish.", "With spin–orbit coupling a gap in r²SCAN is usually too narrow, so it needn't be nearer the real one than the gap without.", "r²SCAN can choose the wrong magnetic order, or give one to a crystal that really has none."], "caution": "Some of these results are doubtful; see the notes after them.", "values": {"formation_energy_eV_per_atom": -3.221, "energy_above_hull_meV_per_atom": 40, "cohesive_energy_eV_per_atom": 6.0, "band_gap_eV": 0.34, "gap_is_direct": true, "least_direct_gap_eV": 0.34, "density_g_per_cm3": 8.2, "volume_Å3_per_atom": 17.23, "magnetic_order": "antiferromagnetic", "kind_of_order_is_decided_in_this_method": false, "net_moment_μB_per_formula_unit": 0.0, "formation_energy_with_spin_orbit_eV_per_atom": -3.243, "band_gap_with_spin_orbit_eV": 0.0, "dimensions_of_bonding": 3, "is_polar": false, "nearest_neighbours_Å": {"Np–O": 2.13, "Am–O": 2.28, "Ba–O": 3.12}, "neighbours": {"Ba": "12 O at 3.12 Å [BaO₁₂ cuboctahedron]", "Np": "6 O at 2.13 Å [NpO₆ octahedron]", "Am": "6 O at 2.28 Å [AmO₆ octahedron]", "O": "1 Np at 2.13 Å, 1 Am at 2.28 Å and 4 Ba at 3.12 Å"}, "shortest_distances_of_other_pairs_Å": {"Ba–Np": 3.82, "Ba–Am": 3.82}, "lowest_mixture_of_other_formulas": [{"formula": "Ba3NpO6", "space_group": "P2_1/c", "share_of_atoms": 0.5, "formation_energy_eV_per_atom": -3.199, "structure_is_from": "our own calculations"}, {"formula": "Am2O3", "space_group": "Ia-3", "share_of_atoms": 0.25, "formation_energy_eV_per_atom": -3.215}, {"formula": "BaNpO3", "space_group": "Pnma", "share_of_atoms": 0.25, "formation_energy_eV_per_atom": -3.433, "structure_is_by_analogy": true}], "energy_above_that_mixture_meV_per_atom": 40}, "structure": {"cell": {"a": 8.832}, "sites": [["Ba", "8c", 0.25, 0.25, 0.25], ["Np", "4a", 0, 0, 0], ["Am", "4b", 0.5, 0.5, 0.5], ["O", "24e", 0.2417, 0, 0]], "relaxed_in": "r²SCAN", "before_relaxation": {"source": "a guess, made by putting other elements into another crystal's structure, with its cell estimated from like compounds, by learned potentials and a fit to DFT's volumes", "space_group": "Fm-3m", "cell": {"a": 8.812}, "sites": [["Ba", "8c", 0.25, 0.25, 0.25], ["Np", "4a", 0, 0, 0], ["Am", "4b", 0.5, 0.5, 0.5], ["O", "24e", 0.2407, 0, 0]]}}, "notes_on_the_results": {"notes": ["A like structure relaxes to a lower minimum, which may have another magnetic order, so the kind of order isn't decided.", "Through its 12 O, Ba shares faces with 6 Ba, 4 Np and 4 Am, and corners with 12 Ba. Through its 6 O, Np shares faces with 8 Ba, and corners with 6 Am. Through its 6 O, Am shares faces with 8 Ba, and corners with 6 Np.", "The formation energy is relative to bcc Ba, α-Np, distorted double hcp Am (antiferromagnetic in r²SCAN, unlike the real metal) and O₂ molecules.", "Another structure of this formula, one built by analogy with a form of Ba₂SmUO₆, in space group Fm-3m, which starts out like the crystal and relaxes to a lower minimum, lies 17 meV per atom below the crystal. That structure has a formation energy of −3.238 eV per atom and 17.3 Å³ per atom, and is listed with 10 atoms in its primitive cell. On its own mesh of k-points, that structure's gap is 0.4 eV in r²SCAN (a full calculation may find another magnetic order, and a gap that differs by about 1 eV).", "Neptunium and americium have no stable isotopes, so this crystal is radioactive.", "In its magnetic order, a distortion strains the crystal by up to 1.2%, which is averaged out in the structure that is given. Before that averaging, Am has 6 O (2 at 2.25 and 4 at 2.30 Å); Np has 6 O (2 at 2.12 and 4 at 2.14 Å).", "Its gap is called direct or indirect in the zone of the magnetic cell, which is twice as large as the crystal's primitive cell and folds its bands. r²SCAN puts the filled 5f levels of neptunium and americium too high and the empty ones too low, so the real gap may be much wider than r²SCAN's, as it was by 1.5 to 2 eV in our tests of three dioxides.", "With spin–orbit coupling it has no gap, as the valence and conduction bands overlap by at least 0.06 eV."]}, "run_times": {"relaxation_and_ground_state": ["r²SCAN single point, 10 runs (10 atoms, spin-polarised): from 19 s (6×6×6 k-mesh, light settings) to 3.6 min (5×5×5 k-mesh, light settings) on 4 vCPUs (Intel Xeon), summing to 11 min.", "r²SCAN single point, 6 runs (20 atoms, spin-polarised): from 20 s (108 k-points) to 3.3 min (108 k-points, light settings) on 16 vCPUs, summing to 7.1 min.", "r²SCAN relaxation, 5 runs (spin-polarised): from 33 s (10 atoms, 6×6×6 k-mesh, 5 steps) to 2.1 min (10 atoms, 8×8×8 k-mesh, 2 steps) on 16 vCPUs (Intel Xeon), summing to 7.3 min.", "r²SCAN single point with band energies, 2 runs (20 atoms, 108 k-points, spin-polarised): 23 s (bands at 3 k-points) and 58 s (bands at 61 k-points) on 16 vCPUs (Intel Xeon).", "r²SCAN single point with band energies (20 atoms, 36 k-points, bands at 10 k-points, spin-polarised): 52 s on 4 vCPUs (Intel Xeon).", "r²SCAN+SOC single point with band energies (20 atoms, 36 k-points, bands at 10 k-points): 5.9 min on 16 vCPUs (Intel Xeon).", "Together these used 6.6 vCPU-hours."]}}